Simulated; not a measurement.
{"formula": "BeS", "space_group": "P-3m1", "property": "refractive index and optical absorption", "method": {"name": "r²SCAN+rVV10 by independent particles, moved to HSE06's gap, without excitons, local fields, phonons or spin–orbit coupling", "program": "dft", "known_error": "In our tests on 54 crystals with direct gaps over 1.2 eV, it missed the refractive index measured below the gap by 3% on average, while Abbe numbers were about a quarter too high, and absorption near the edge was often only half the measured."}, "notes": ["Local fields would lower the index and the absorption most for light polarised perpendicular to its layers. In our tests on four layered semiconductors, that index less the one within the layers was 0.2 to 0.6 too high, so a large birefringence may be half the real one, and a small one many times too small or of the wrong sign.", "Coordinates of k are in the reciprocal axes of the conventional cell.", "The remaining notes are on the crystal's structure and ground state.", "The gap in r²SCAN+rVV10 is typically 20 to 30% too narrow, by our tests."], "values": {"refractive_index_at_long_wavelengths": 2.15, "electronic_permittivity": 4.6, "refractive_index_at_589_nm": 2.2, "refractive_index_at_589_nm_by_polarisation": {"across c": 2.2, "along c": 2.18}, "birefringence_at_long_wavelengths": 0.023, "birefringence_at_589_nm": 0.024, "abbe_number": 33, "onset_of_direct_absorption_at_1_per_μm_eV": 5.74, "onset_above_band_gap_eV": 1.22, "onset_of_direct_absorption_at_10_per_μm_eV": 6.56, "direct_absorption_at_589_nm_per_μm": 0, "efficiency_of_an_ideal_solar_cell_0.5_μm_thick_by_direct_absorption_percent": 0.0}, "structure": {"cell": {"a": 3.466, "c": 6.074}, "sites": [["Be", "2d", "1/3", "2/3", 0.1332], ["S", "2d", "1/3", "2/3", 0.7707]], "relaxed_in": "r²SCAN+rVV10", "starting_structure": "a calculated one from the Alexandria database"}, "ground_state": {"method": "r²SCAN+rVV10", "program": "dft", "energy_above_hull_meV_per_atom": 137, "magnetic_order": "none"}, "notes_on_the_results": {"notes": ["Every transition is moved up by 0.59 eV, which makes the least direct gap 5.74 eV, as in HSE06. The band gap in HSE06 is 4.53 eV, and without phonons nothing is absorbed between the two.", "The transition across r²SCAN+rVV10's least direct gap, at a point near k = (0.32, 0, 0.1), is weak: its Kane energy 2|p|²/m is 0.29 eV, as a mean over polarisations (0.33 across c and 0.22 along c). The first transition at that point whose mean Kane energy is 1 eV or more lies 2.07 eV higher.", "The polarisations' onsets lie close together: their spread, from where one reaches 1 per μm to where all do, is 0.01 eV.", "Up to 13 eV, the mean ε₂, smoothed by 0.1 eV, has a peak of 20 at 8.1 eV.", "The onsets share the error of HSE06's gap. In our tests on crystals other than halides to which it gave 4 to 6 eV, HSE06 missed 14 measured band gaps by 0.4 eV on average, nearly always too narrow, and 28 edges of absorption by as much, either way.", "The remaining notes are on the crystal's structure and ground state.", "The crystal's relaxation began in space group C2/m with 4 atoms in the primitive cell, and ended within 0.03 Å of the higher symmetry of space group P-3m1.", "The crystal lies 137 meV per atom above another structure of this formula, a measured one (COD 9008836) in space group F-43m."]}, "run_times": {"this_property": ["HSE06 single point with band energies (4 atoms, 81 k-points, bands at 10 k-points): 7 s on 16 vCPUs (AMD EPYC).", "r²SCAN+rVV10 single point with independent-particle optics (4 atoms, 256 k-points, 22 bands, k·p interpolation between the k-points): 21 s on 4 vCPUs (AMD EPYC).", "r²SCAN+rVV10 single point with independent-particle optics (4 atoms, 256 k-points, 1 k-point for the optics, 9 empty bands): 7 s on 4 vCPUs (AMD EPYC).", "Together these used 3.7 vCPU-minutes."]}}